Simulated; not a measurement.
{"formula": "CuNi2S3", "space_group": "Fdd2", "property": "orbital make-up of the electronic states", "method": {"name": "r²SCAN, with Löwdin's projections of the states", "program": "our DFT code", "known_error": "In our tests on 61 crystals, our DFT code and VASP agreed within 0.05 eV on a centre and 1 point on a share nine times in ten, but another choice of orbitals often changes a share by 10 to 60% of itself, and typically moves a centre by 0.1 eV, or by 0.3 for an early metal's d and 0.7 for a metal's p."}, "notes": ["Our DFT code projects the states on free atoms' orbitals, made orthogonal by Löwdin's method, and our own script averages over energy, so counts and shares are approximate.", "A shell's centre is the mean energy of the middle 80% of its filled states, over all its element's atoms, and its marks are the means around their 10% and 90% points. Its count includes its share of the bonds, so a formally empty shell has one too.", "Energies are from the Fermi level, and states are counted down to −12 eV, or −17 for S 3p. A shell may have gaps between its marks, so its centre is a mean and needn't be a level. Weight in a distant band can pull a mark far out, and the centre too.", "Densities of states are of both spins, and are converged to about 5%, except beside narrow peaks and in dips. Those at the Fermi level are averaged over about 0.1 eV, so beside a steep edge they take in its tail.", "The rest of the states lies in shells that aren't named, such as most elements' outer s, or in no orbital, as between the atoms. Most metals' empty p shells aren't projected on, so their neighbours' counts and shares take in part of that weight.", "The remaining notes are on the crystal's structure and ground state.", "Without a U, r²SCAN can turn an insulating sulfide or selenide with moments into a metal, as r²SCAN did GaV₄S₈ in our tests, though most such metals had no gap in HSE06 either.", "r²SCAN can give a metal moments that are too large, or that the real one lacks, and can choose the wrong order."], "values": {"filled_shells": {"Cu 3d": {"electrons_per_atom": 9.6, "centre_eV": -2.65, "lower_mark_eV": -4.5, "upper_mark_eV": -1.1}, "Ni 3d": {"electrons_per_atom": 8.6, "centre_eV": -2.53, "lower_mark_eV": -4.8, "upper_mark_eV": -0.8}, "S 3p": {"electrons_per_atom": 4.7, "centre_eV": -4.21, "lower_mark_eV": -5.9, "upper_mark_eV": -0.8}}, "states_at_the_fermi_level_per_eV_per_atom": 0.63, "mean_states_per_eV_per_atom_in_ranges_from_the_fermi_level": {"−1.5 to 0 eV": 0.9, "−0.3 to 0 eV": 0.65, "0 to 0.3 eV": 0.65, "0 to 1.5 eV": 0.54}, "shares_at_the_fermi_level_percent": {"Ni 3d": 47, "S 3p": 39, "Cu 3d": 9, "the rest": 5}, "states_at_the_fermi_level_per_eV_per_atom_of_its_element": {"Cu 3d": 0.33, "Ni 3d": 0.9, "S 3p": 0.49}}, "structure": {"cell": {"a": 7.291, "b": 21.389, "c": 10.209}, "sites": [["Cu", "16b", -0.002, 0.1664, 0], ["Ni", "8a", 0, 0, 0.4933], ["Ni", "8a", 0, 0, 0.9953], ["Ni", "16b", 0.003, 0.3362, 0.0013], ["S", "16b", 0.0012, 0.2531, 0.1268], ["S", "16b", 0.0041, 0.0804, 0.6244], ["S", "16b", 0.0088, 0.4197, 0.6266]], "relaxed_in": "r²SCAN", "starting_structure": "a calculated one from the Alexandria database"}, "ground_state": {"method": "r²SCAN", "program": "our DFT code", "energy_above_hull_meV_per_atom": 43, "magnetic_order": "ferrimagnetic"}, "notes_on_the_results": {"notes": ["Within 1.5 eV of the Fermi level the density of states, per eV and atom and averaged over about 0.1 eV, is highest (1.10) at −1.45 eV. It stays above half of that from −2.98 to +0.88 eV, which reaches beyond those 1.5 eV. Within 1.5 eV of the Fermi level it is lowest (0.17) at the upper end of that range."]}, "run_times": {"this_property": ["Our DFT code, r²SCAN single point with density of states (24 atoms, 6×6×6 k-mesh, 12×12×12 k-mesh for the density of states, spin-polarised): 10 min on 16 vCPUs (AMD EPYC)."]}}